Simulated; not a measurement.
{"formula": "BaGd2PtO5", "space_group": "P4/mbm", "property": "orbital make-up of the electronic states", "method": {"name": "r²SCAN, with Löwdin's projections of the states", "program": "our DFT code", "known_error": "In our tests on 61 crystals, our DFT code and VASP agreed within 0.05 eV on a centre and 1 point on a share nine times in ten, but another choice of orbitals often changes a share by 10 to 60% of itself, and typically moves a centre by 0.1 eV, or by 0.3 for an early metal's d and 0.7 for a metal's p."}, "notes": ["Our DFT code projects the states on free atoms' orbitals, made orthogonal by Löwdin's method, and our own script averages over energy, so counts and shares are approximate.", "A shell's centre is the mean energy of the middle 80% of its filled states, over all its element's atoms, and its marks are the means around their 10% and 90% points. Its count includes its share of the bonds, so a formally empty shell has one too.", "What a shell has below the lowest energy that is counted, as in the 2s bands of N, O and F, is left out, so its count can be short.", "r²SCAN puts Gd's filled 4f states about 3 eV too high, and its empty ones too low.", "Energies are from the valence-band top, and states are counted down to −12 eV, or −17 for Ba 5p. A shell may have gaps between its marks, so its centre is a mean and needn't be a level. Weight in a distant band can pull a mark far out, and the centre too.", "The shares of the highest filled and the lowest empty state are means over any states that are degenerate with them. Those within 0.3 eV can differ, since a flatter band nearby can outweigh that state.", "The rest of the states lies in shells that aren't named, such as most elements' outer s, or in no orbital, as between the atoms. Most metals' empty p shells aren't projected on, so their neighbours' counts and shares take in part of that weight.", "The empty d shell of Ba is projected on for the shares, and not for the counts.", "The d shells of Ba and Gd are wide enough to take in part of the neighbours' states, so their weight in the filled states can be too high.", "These states are calculated without spin–orbit coupling, which would split Ba 5p, Gd 4f and Pt 5d.", "The remaining notes are on the crystal's structure and ground state.", "The gap in r²SCAN is typically 20 to 30% too narrow, by our tests.", "With spin–orbit coupling a gap in r²SCAN is usually too narrow, so it needn't be nearer the real one than the gap without.", "r²SCAN can choose the wrong magnetic order, or give one to a crystal that really has none."], "structure": {"cell": {"a": 6.627, "c": 5.905}, "sites": [["Ba", "2a", 0, 0, 0], ["Gd", "4h", 0.1743, 0.6743, 0.5], ["Pt", "2d", 0, 0.5, 0], ["O", "2b", 0, 0, 0.5], ["O", "8k", 0.3598, 0.8598, 0.2574]], "relaxed_in": "r²SCAN", "starting_structure": "a measured one from the Crystallography Open Database"}, "values": {"filled_shells": {"Ba 5p": {"electrons_per_atom": 5.9, "centre_eV": -11.88, "lower_mark_eV": -12.0, "upper_mark_eV": -10.8}, "Gd 5d": {"electrons_per_atom": 1.3, "centre_eV": -3.4, "lower_mark_eV": -5.7, "upper_mark_eV": -1.2}, "Gd 4f": {"electrons_per_atom": 7.1, "centre_eV": -3.35, "lower_mark_eV": -3.7, "upper_mark_eV": -2.8}, "Pt 5d": {"electrons_per_atom": 8.3, "centre_eV": -2.56, "lower_mark_eV": -5.7, "upper_mark_eV": -0.3}, "O 2p": {"electrons_per_atom": 5.0, "centre_eV": -3.02, "lower_mark_eV": -5.4, "upper_mark_eV": -0.8}}, "shares_within_0.3_eV_of_the_valence_band_top_percent": {"O 2p": 48, "Pt 5d": 46, "Gd 5d": 2, "Gd 4f": 1, "Ba 5d": 1, "the rest": 2}, "shares_within_0.3_eV_of_the_conduction_band_bottom_percent": {"Pt 5d": 31, "O 2p": 19, "Gd 5d": 17, "Gd 4f": 15, "Ba 5d": 8, "the rest": 10}, "shares_of_the_highest_filled_state_percent": {"Pt 5d": 56, "O 2p": 40, "Ba 5d": 2, "Gd 5d": 1, "the rest": 1}, "shares_of_the_lowest_empty_state_percent": {"Ba 5d": 44, "Gd 5d": 24, "Gd 4f": 15, "O 2p": 6, "the rest": 12}}, "ground_state": {"method": "r²SCAN", "program": "our DFT code", "energy_above_hull_meV_per_atom": 0, "magnetic_order": "antiferromagnetic"}, "notes_on_the_results": {"notes": ["The highest energy at which Ba 5p holds most of the states is −11.56 eV, and the next band begins 5.25 eV above that."]}, "run_times": {"this_property": ["Our DFT code, r²SCAN single point with density of states, 2 runs (18 atoms, 80 k-points, 810-point k-mesh for the density of states, spin-polarised): 58 to 65 s each on 16 vCPUs (AMD EPYC).", "Of these, the runs added for the analysis of the shells (methods run: r²SCAN) used 15 vCPU-minutes.", "Of these, the runs added for the analysis of the band edges (methods run: r²SCAN) used 17 vCPU-minutes.", "A calculation may also rest on runs that weren't added for it."]}}